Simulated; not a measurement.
{"formula": "CoRh4Ir4", "space_group": "I4/mmm", "property": "electric field gradients and quadrupole couplings", "method": {"name": "r²SCAN", "program": "dft", "known_error": "These runs use the DFT code's usual PAW data, as the ground state did."}, "notes": ["The gradients are for atoms at rest. Vzz is the tensor's principal value of largest size. A coupling is the size of eQVzz/h, for the isotope's tabulated quadrupole moment Q (Stone, IAEA, INDC(NDS)-0833, 2021).", "Spin–orbit coupling is left out, which can move the gradients at and beside Ir. In our tests it moved some heavy elements' by next to nothing, and Bi's in Bi₂Se₃ by over half.", "The gradients are those of the magnetic state, whose order, uneven filling of the orbitals or slight distortion can give a site a gradient or an asymmetry that the structure's symmetry forbids. Where it makes a site's atoms differ, the largest is given. An NQR line leaves out the hyperfine field of that order, which would split it.", "The remaining notes are on the crystal's structure and ground state.", "r²SCAN puts the magnetic metals Cr, Fe and Co too low in energy beside many of their compounds, so one that has been made can seem unstable, most of all where that element is among its competing phases.", "r²SCAN can give a metal moments that are too large, or that the real one lacks, and can choose the wrong order."], "caution": "Some of these results are doubtful; see the notes after them.", "structure": {"cell": {"a": 8.054, "c": 3.791}, "sites": [["Co", "2a", 0, 0, 0], ["Rh", "8i", 0.3291, 0, 0], ["Ir", "8h", 0.3346, 0.3346, 0]], "relaxed_in": "r²SCAN", "starting_structure": "a calculated one from the Alexandria database"}, "values": {"sites": {"Co": {"Vzz_1e21_V_per_m2": 1.09, "asymmetry": 0.0, "isotope": "59Co", "quadrupole_coupling_size_MHz": 11.0, "highest_NQR_line_MHz": 2.36}, "Rh": {"Vzz_1e21_V_per_m2": -0.92, "asymmetry": 0.49}, "Ir": {"Vzz_1e21_V_per_m2": -5.25, "asymmetry": 0.27, "Vzz_axis": "at right angles to c", "isotope": "191Ir", "quadrupole_coupling_size_MHz": 104, "highest_NQR_line_MHz": 52.4}}}, "ground_state": {"method": "r²SCAN", "program": "dft", "energy_above_hull_meV_per_atom": 24, "magnetic_order": "antiferromagnetic"}, "notes_on_the_results": {"notes": ["By Löwdin's projections in the DFT code, Ir's d orbitals hold 7.84 electrons, and dxy + dx²−y² − (dxz + dyz)/2 − dz² is 0.00, with z along the axis of Vzz. These counts move charge from anions to cations, so they compare only between sites with like neighbours, and to about 0.03 electron. A positive imbalance makes Vzz more positive, but uneven p orbitals, which aren't counted, often outweigh it.", "The gradient at Ir is less sure than the known error says.", "At Co and Rh, a coarser mesh of k-points may change the gradient by up to a quarter, or by 0.04 × 10²¹ V/m² where it is small."]}, "run_times": {"this_property": ["r²SCAN single point with electric field gradients (18 atoms, 792 k-points, spin-polarised): 3.2 min on 16 vCPUs (Intel Xeon).", "r²SCAN single point with electric field gradients on a coarser k-mesh as a check (18 atoms, 350 k-points, spin-polarised): 2.0 min on 4 vCPUs (Intel Xeon).", "r²SCAN single point (18 atoms, 350 k-points, spin-polarised): 79 s on 16 vCPUs (AMD EPYC).", "Together these used 80 vCPU-minutes."]}}